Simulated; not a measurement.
{"formula": "Rb3P11", "space_group": "Pbcn", "property": "orbital make-up of the electronic states", "method": {"name": "r²SCAN+rVV10, with Löwdin's projections of the states", "program": "our DFT code", "known_error": "In our tests on 61 crystals, our DFT code and VASP agreed within 0.05 eV on a centre and 1 point on a share nine times in ten, but another choice of orbitals often changes a share by 10 to 60% of itself, and typically moves a centre by 0.1 eV, or by 0.3 for an early metal's d and 0.7 for a metal's p."}, "notes": ["Our DFT code projects the states on free atoms' orbitals, made orthogonal by Löwdin's method, and our own script averages over energy, so counts and shares are approximate.", "A shell's centre is the mean energy of the middle 80% of its filled states, over all its element's atoms, and its marks are the means around their 10% and 90% points. Its count includes its share of the bonds, so a formally empty shell has one too.", "Energies are from the valence-band top, and states are counted down to −17 eV. A shell may have gaps between its marks, so its centre is a mean and needn't be a level. Weight in a distant band can pull a mark far out, and the centre too.", "The shares of the highest filled and the lowest empty state are means over any states that are degenerate with them. Those within 0.3 eV can differ, since a flatter band nearby can outweigh that state.", "The rest of the states lies in shells that aren't named, such as most elements' outer s, or in no orbital, as between the atoms. Most metals' empty p shells aren't projected on, so their neighbours' counts and shares take in part of that weight.", "These states are calculated without spin–orbit coupling, which would split Rb 4p.", "The remaining notes are on the crystal's structure and ground state.", "The gap in r²SCAN+rVV10 is typically 20 to 30% too narrow, by our tests."], "values": {"filled_shells": {"Rb 4p": {"electrons_per_atom": 6.0, "centre_eV": -10.91, "lower_mark_eV": -11.1, "upper_mark_eV": -10.7}, "P 3p": {"electrons_per_atom": 3.5, "centre_eV": -3.17, "lower_mark_eV": -9.2, "upper_mark_eV": -0.4}}, "shares_within_0.3_eV_of_the_valence_band_top_percent": {"P 3p": 93, "the rest": 7}, "shares_within_0.3_eV_of_the_conduction_band_bottom_percent": {"P 3p": 73, "the rest": 27}, "shares_of_the_highest_filled_state_percent": {"P 3p": 94, "the rest": 6}, "shares_of_the_lowest_empty_state_percent": {"P 3p": 71, "the rest": 29}}, "structure": {"cell": {"a": 10.63, "b": 14.638, "c": 10.369}, "sites": [["Rb", "4c", 0, 0.1948, 0.25], ["Rb", "8d", 0.2231, 0.4859, 0.0801], ["P", "4c", 0, 0.962, 0.25], ["P", "8d", 0.0192, 0.3417, 0.5032], ["P", "8d", 0.0759, 0.136, 0.8863], ["P", "8d", 0.0795, 0.3698, 0.8192], ["P", "8d", 0.0979, 0.2131, 0.5663], ["P", "8d", 0.1787, 0.2391, 0.7635]], "relaxed_in": "r²SCAN+rVV10", "starting_structure": "a calculated one from the Materials Project"}, "ground_state": {"method": "r²SCAN+rVV10", "program": "our DFT code", "energy_above_hull_meV_per_atom": 0, "magnetic_order": "none"}, "notes_on_the_results": {"notes": ["The highest energy at which Rb 4p holds most of the states is −10.82 eV, with no empty range between that and the next filled states."]}, "run_times": {"this_property": ["Our DFT code, r²SCAN+rVV10 single point with density of states (56 atoms, 3×3×3 k-mesh, 144-point k-mesh for the density of states): 5.6 min on 16 vCPUs (AMD EPYC)."]}}